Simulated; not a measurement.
{"formula": "SiC", "space_group": "F-43m", "property": "point defect", "of": {"defect": "Ga on Si's site"}, "method": {"name": "DD-RSH-CAM supercell at one k-point, with the atoms relaxed from where r²SCAN left them after a search in PBEsol, and corrected for its size", "program": "VASP 6.6.1, with our DFT code for the band gap and the permittivities, and pydefect 0.10.1 for the correction", "known_error": "Four deep acceptors' levels were 0.4 to 1.2 eV deeper than measured; those tests had no relaxation in the hybrid. This method failed a later check on impurities of many sorts, though it would have passed without the cases in Ge. It missed 6 of 24 measured levels, and we allowed at most a fifth. With each missed one put at a band edge, it was off by 19% of the gap on average, and a guess of mid-gap by 28%. That leaves out 82 more, which it hadn't settled or hadn't been run for. Of the 17 in hosts other than Ge it missed 3, and was off by 14%, against that guess's 25%."}, "notes": ["Charges from +1 to −1 were calculated, in a supercell of 72 atoms whose images lie 9.7 Å apart. There, at one mean-value k-point, away from Γ, VASP relaxed eight defect structures with PBEsol, and then, with r²SCAN, the best at each charge that the defect held. A relaxation stops, often at its first step in the second functional, once it is predicted to gain under 4 meV more in the first or 8 meV in the second, and that gain is counted. One that runs out of steps may have up to 50 meV left. The size correction (after Kumagai and Oba) uses a static permittivity of 9.8.", "The remaining notes are on the crystal's structure and ground state.", "The gap in r²SCAN is typically 20 to 30% too narrow, by our tests."], "caution": "Some of these results are doubtful; see the notes after them.", "structure": {"cell": {"a": 4.356}, "sites": [["Si", "4a", 0, 0, 0], ["C", "4c", 0.25, 0.25, 0.25]], "relaxed_in": "r²SCAN", "starting_structure": "a measured one from the Crystallography Open Database"}, "values": {"stable_charges": null, "transition_levels": null}, "ground_state": {"method": "r²SCAN", "program": "our DFT code", "energy_above_hull_meV_per_atom": 0, "magnetic_order": "none"}, "notes_on_the_results": {"notes": ["VASP then relaxed the perfect cell and two of the defect's structures in DD-RSH-CAM, on the same lattice. The perfect cell's atoms hardly moved. The valence-band top is the perfect cell's highest level, moved by r²SCAN's step from its k-point to the true top, and the gap of 2.5 eV is DD-RSH-CAM's by our DFT code. DD-RSH-CAM's share of exact exchange falls from 100% at short range to 15% at long range, which is the inverse of the crystal's electronic permittivity, and is half way between at 0.3 Å.", "With r²SCAN, VASP also ran the states that are stable or nearly so in a larger supercell, of 144 atoms whose images lie 12.7 Å apart, but at a charge of 0, a carrier that was held in the first cell didn't stay localised there. So they all keep the first cell's energies, of which that state's is less sure than usual.", "Its levels in DD-RSH-CAM aren't settled, since at a charge of 0 a carrier has a wide orbital, which in so small a cell gains up to 0.3 eV too much by exchange with itself.", "Counting from the valence-band top, the study from r²SCAN's energies, in HSE06's gap of 2.2 eV, has (0/−1) at 0.27 eV. That puts (0/−1) 1.96 eV below HSE06's conduction-band bottom. That study's energy at a charge of 0 isn't plain r²SCAN's, whose self-interaction tends to spread a carrier. The trapped hole's energy is taken from its orbital, as calculated in the same structure without that carrier. Not all of that study's levels are settled.", "These further numbers aren't settled. By DD-RSH-CAM's own states, at 0 and −1, (0/−1) lies 0.61 eV above the valence-band top. The energy of so spread a hole depends on the cell. At its one k-point, the perfect crystal's highest filled level lies 0.10 eV below the valence-band top, and the hole gains up to 0.31 eV by exchange with itself.", "The functionals r²SCAN and HSE06 agree that this defect can turn negative (an acceptor level), and that it is stable at a charge of 0 and −1. A level counts here however deep it is, and needn't dope the crystal. Further charges may be stable in each. The defect has no settled list of charges in DD-RSH-CAM. No level has a value in two of them. These results aren't independent: each hybrid starts from r²SCAN's structures and spins and tries no other charge, and r²SCAN takes HSE06's band edges.", "Across a series of dopants on Si's site in this crystal, r²SCAN, HSE06 and DD-RSH-CAM mostly agree on the trend of the levels that all three give as values. Among 16 dopants, 63 pairs of those levels have the same charges and lie at least 5% of the gap apart in some functional, and all three put 58 of these pairs in the same order. That leaves out any level that one of them doesn't settle, on which they may agree less. On whether a dopant can turn positive, negative, both or neither anywhere in the gap, they agree for 14 of the 20 whose stable charges all three give."]}, "run_times": {"this_property": ["Our DFT code, r²SCAN DFPT permittivity and Born charges with their ground state (2 atoms, 432 k-points, further k-points of its own for the field's response): 5 s on 4 vCPUs (Intel Xeon Platinum 8488C).", "Our DFT code, RPA@r²SCAN dielectric matrix at one q-point with its ground state (2 atoms, 16 k-points, 186 empty bands, 150 eV screening cutoff): 2 s on 4 vCPUs (Intel Xeon).", "Our DFT code, DD-RSH-CAM single point (2 atoms, 432 k-points): 3 s on 16 vCPUs (AMD EPYC).", "Our DFT code, DD-RSH-CAM's screened stand-in single point with band energies (2 atoms, 432 k-points, bands at 1 k-point): 5 s on 16 vCPUs (AMD EPYC).", "Our DFT code, r²SCAN single point (2 atoms, 432 k-points): 3 s on 4 vCPUs (AMD EPYC).", "Our DFT code, HSE06 single point with band energies (2 atoms, 432 k-points, bands at 1 k-point): 4 s on 16 vCPUs (AMD EPYC).", "Our DFT code, r²SCAN single point with band energies (2 atoms, 10×10×10 k-mesh, bands at 4 k-points): 3 s on 4 vCPUs (AMD EPYC).", "Our DFT code, r²SCAN DFPT Γ-point phonons, permittivity and Born charges with their ground state (2 atoms, 432 k-points, further k-points of its own for the field's response): 5 s on 4 vCPUs (AMD EPYC).", "pydefect, finite-size charge corrections, 13 runs: 2 to 3 s each on 4 vCPUs, summing to 29 s.", "Its runs, timed or not, include those on the perfect crystal, and the semilocal search for the defect's structures."]}}